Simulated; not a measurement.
{"formula": "NiRh5Al4", "space_group": "P4/mmm", "property": "relaxed structure and formation energy", "method": {"name": "r²SCAN", "program": "dft", "known_error": "On magnetic metals in our tests, it missed measured formation enthalpies by 0.08 eV per atom and volumes by 2% on average. Its competing phases and elements may have used any of our builds. Put on one zero, their energies agreed within 0.13 meV per atom in nine of ten, but about one magnetic run in fifty ended in another state."}, "notes": ["A learned potential took the relaxation's first steps, and DFT finished it. No distortion of lower symmetry was looked for, except any that an order of spins or orbitals brings, so the crystal may be unstable against one.", "The hull is built from a list of measured and predicted phases of these elements, in the same method. Most of those were relaxed by a learned potential and then loosely by DFT, which in a few left the potential's cell as it was.", "In our tests the cohesive energies of 22 transition metals missed by 0.4 eV per atom on average, and a compound carries its elements' errors in proportion.", "The states at the Fermi level are averaged over about 0.1 eV.", "A label such as Rh1 counts that element's sites, in the structure's order.", "The formation energy is relative to ferromagnetic fcc Ni, fcc Rh and fcc Al.", "Our list of phases has no other structure of this formula, so none was compared.", "r²SCAN can give a metal moments that are too large, or that the real one lacks, and can choose the wrong order."], "caution": "Some of these results are doubtful; see the notes after them.", "structure": {"cell": {"a": 2.972, "c": 14.789}, "sites": [["Ni", "1a", 0, 0, 0], ["Rh", "1d", 0.5, 0.5, 0.5], ["Rh", "2h", 0.5, 0.5, 0.099], ["Rh", "2h", 0.5, 0.5, 0.2996], ["Al", "2g", 0, 0, 0.1945], ["Al", "2g", 0, 0, 0.3984]], "relaxed_in": "r²SCAN", "before_relaxation": {"source": "a calculated one from the Alexandria database", "space_group": "P4/mmm", "cell": {"a": 2.998, "c": 14.971}, "sites": [["Ni", "1a", 0, 0, 0], ["Rh", "1d", 0.5, 0.5, 0.5], ["Rh", "2h", 0.5, 0.5, 0.1001], ["Rh", "2h", 0.5, 0.5, 0.3001], ["Al", "2g", 0, 0, 0.1946], ["Al", "2g", 0, 0, 0.3984]]}}, "values": {"formation_energy_eV_per_atom": -0.926, "energy_above_hull_meV_per_atom": 23, "cohesive_energy_eV_per_atom": 5.55, "band_gap_eV": 0.0, "states_at_fermi_level_per_eV_per_atom": 0.31, "unenhanced_sommerfeld_coefficient_mJ_per_K2_per_mol_of_atoms": 0.74, "density_g_per_cm3": 8.66, "volume_Å3_per_atom": 13.07, "magnetic_order": "ferromagnetic", "kind_of_order_is_decided_in_this_method": false, "net_moment_μB_per_formula_unit": 1.8, "dimensions_of_bonding": 3, "is_polar": false, "nearest_neighbours_Å": {"Rh–Al": 2.53, "Ni–Rh": 2.56}, "neighbours": {"Ni": "8 Rh at 2.56 Å, 2 Al at 2.88 Å and 4 Ni at 2.97 Å", "Rh1": "8 Al at 2.58 Å and 6 Rh (2 at 2.96 and 4 at 2.97 Å)", "Rh2": "4 Al at 2.53 Å, 4 Ni at 2.56 Å and 6 Rh (1 at 2.93 and 5 at 2.97 Å)", "Rh3": "8 Al (4 at 2.56 and 4 at 2.61 Å) and 6 Rh (1 at 2.96 and 5 at 2.97 Å)", "Al1": "8 Rh (4 at 2.53 and 4 at 2.61 Å), 1 Ni at 2.88 Å and 5 Al (4 at 2.97 and 1 at 3.01 Å)", "Al2": "8 Rh (4 at 2.56 and 4 at 2.58 Å) and 6 Al (4 at 2.97 and 2 at 3.01 Å)"}, "lowest_mixture_of_other_formulas": [{"formula": "NiRh6Al5", "space_group": "Cmmm", "share_of_atoms": 0.96, "formation_energy_eV_per_atom": -0.989, "structure_is_by_analogy": true}, {"formula": "Ni4Rh", "space_group": "I4/m", "share_of_atoms": 0.025, "formation_energy_eV_per_atom": -0.002, "structure_is_from": "Alexandria"}, {"formula": "Rh", "share_of_atoms": 0.015}], "energy_above_that_mixture_meV_per_atom": 23}, "notes_on_the_results": {"notes": ["The relaxed crystal is itself among the listed phases, one from Alexandria.", "The magnetic order is undecided, since the lowest states are too close to rank with confidence."]}, "run_times": {"relaxation_and_ground_state": ["The learned potential PET-OMat, first guess at the structure, which DFT may not use (10 atoms): 9 s on 4 vCPUs (AMD EPYC).", "r²SCAN single point, 8 runs (10 atoms): from 11 s (507 k-points, light settings) to 36 s (507 k-points, spin-polarised, light settings) on 4 vCPUs, summing to 2.9 min.", "r²SCAN single point, 10 runs (spin-polarised): from 11 s (20 atoms, 196 k-points, light settings) to 3.7 min (40 atoms, 196 k-points) on 16 vCPUs (AMD EPYC), summing to 7.6 min.", "r²SCAN relaxation, 2 runs (spin-polarised, 6 steps): 16 s (10 atoms, 324 k-points) and 2.6 min (40 atoms, 80 k-points) on 16 vCPUs (AMD EPYC).", "r²SCAN single point, 4 runs (20 atoms, 200 k-points, spin-polarised, light settings): 23 to 34 s each on 16 vCPUs (AMD EPYC), summing to 1.8 min.", "r²SCAN single point with band energies (10 atoms, 784 k-points, bands at 169 k-points, spin-polarised): 19 s on 16 vCPUs (AMD EPYC).", "Together these used 3.6 vCPU-hours."]}}